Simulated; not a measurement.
{"formula": "C16H20O3S", "space_group": "Cc", "property": "Bader charges", "method": {"name": "r²SCAN+rVV10, with Bader's analysis of the density", "program": "our DFT code", "known_error": "In our tests on over 100 crystals, our DFT code's and VASP's mean charges of an element differed by 0.01 e in the median, and by about 0.3 e at most, in perchlorates, where our DFT code's match a calculation with all the electrons."}, "notes": ["Sites are numbered by element in the order of the structure's list, and are given only where an element's atoms differ by 0.05 e or more.", "A Bader charge is not an oxidation state: in a salt it's usually smaller, and in an alloy it also counts how the atoms share the space.", "Our own script averages the atoms' charges, and gives any maximum of the density on a bond between two like atoms of a non-metal or metalloid to those atoms.", "The remaining notes are on the crystal's structure and ground state.", "In a crystal of molecules, the gap in r²SCAN+rVV10 was typically 35 to 45% narrower than by G₀W₀ in our tests."], "values": {"mean_charges_e": {"C": 0.01, "H": 0.06, "O": -1.33, "S": 2.57}, "charges_of_unlike_sites_e": {"C1": -0.01, "C2": -0.02, "C3": 0.57, "C4": -0.02, "C5": -0.02, "C6": 0.03, "C7": -0.03, "C8": 0.03, "C9": -0.02, "C10": -0.03, "C11": 0.04, "C12": -0.23, "C13": 0.03, "C14": -0.17, "C15": 0.0, "C16": -0.01, "H1": 0.01, "H2": 0.1, "H3": 0.1, "H4": 0.06, "H5": 0.03, "H6": 0.0, "H7": 0.02, "H8": 0.02, "H9": -0.02, "H10": 0.06, "H11": 0.0, "H12": 0.08, "H13": 0.06, "H14": 0.07, "H15": 0.64, "H16": -0.02, "H17": -0.01, "H18": -0.01, "H19": 0.11, "H20": -0.02, "O1": -1.39, "O2": -1.21, "O3": -1.39}, "mean_basin_volumes_Å3": {"C": 9.9, "H": 6.6, "O": 18.0, "S": 7.0}}, "structure": {"cell": {"a": 5.503, "b": 15.476, "c": 17.063, "beta": 96.19}, "sites": [["C", "4a", 0, -0.0008, 0], ["C", "4a", 0.0396, 0.058, 0.1331], ["C", "4a", 0.0835, 0.1211, 0.2639], ["C", "4a", 0.1095, 0.2706, 0.9674], ["C", "4a", 0.1236, 0.0044, 0.0741], ["C", "4a", 0.1509, 0.3367, 0.1043], ["C", "4a", 0.1683, 0.0665, 0.2088], ["C", "4a", 0.1743, 0.3983, 0.2415], ["C", "4a", 0.1939, 0.4, 0.5382], ["C", "4a", 0.2351, 0.3401, 0.673], ["C", "4a", 0.2472, 0.2704, 0.0495], ["C", "4a", 0.2843, 0.4518, 0.4826], ["C", "4a", 0.2873, 0.336, 0.1868], ["C", "4a", 0.2939, 0.3918, 0.3261], ["C", "4a", 0.3188, 0.394, 0.6144], ["C", "4a", 0.3633, 0.3322, 0.7458], ["H", "4a", -0.021, 0.3836, 0.2402], ["H", "4a", 0.0648, 0.042, 0.4552], ["H", "4a", 0.0266, 0.364, 0.5233], ["H", "4a", 0.0668, 0.3046, 0.6589], ["H", "4a", 0.1338, 0.332, 0.9379], ["H", "4a", 0.1612, 0.4014, 0.0785], ["H", "4a", 0.174, 0.219, 0.9312], ["H", "4a", 0.1909, 0.4646, 0.2204], ["H", "4a", 0.2343, 0.2063, 0.0761], ["H", "4a", 0.2902, 0.0324, 0.5883], ["H", "4a", 0.2832, 0.2706, 0.2113], ["H", "4a", 0.2901, 0.3258, 0.3488], ["H", "4a", 0.3379, 0.0317, 0.2231], ["H", "4a", 0.3003, 0.2912, 0.791], ["H", "4a", 0.3551, 0.1011, 0.3426], ["H", "4a", 0.4419, 0.2829, 0.0456], ["H", "4a", 0.4802, 0.3527, 0.1841], ["H", "4a", 0.4135, 0.2388, 0.4703], ["H", "4a", 0.4821, 0.4155, 0.3333], ["H", "4a", 0.4567, 0.1766, 0.6085], ["O", "4a", 0.1293, 0.456, 0.859], ["O", "4a", 0.2023, 0.1344, 0.336], ["O", "4a", 0.3869, 0.0843, 0.8902], ["S", "4a", 0.1244, 0.4553, 0.3879]], "relaxed_in": "r²SCAN+rVV10", "starting_structure": "a measured one from the Crystallography Open Database"}, "ground_state": {"method": "r²SCAN+rVV10", "program": "our DFT code", "energy_above_hull_meV_per_atom": 134, "magnetic_order": "none"}, "notes_on_the_results": {"notes": ["The basins leave out 3% of the cell, where the density is under 0.001 electrons per bohr³.", "The remaining notes are on the crystal's structure and ground state.", "Its volume ends 5% smaller than in the measured structure from which it began. The calculation leaves out thermal and zero-point expansion."]}, "run_times": {"this_property": ["Our DFT code, r²SCAN+rVV10 single point with Bader charges (80 atoms, 75 k-points): 37 s on 16 vCPUs (AMD EPYC)."]}}